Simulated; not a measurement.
{"formula": "CuAlO2", "space_group": "P6_3/mmc", "property": "point defect", "of": {"defect": "interstitial Al"}, "method": {"name": "HSE06 supercell at one k-point, with the atoms held where r²SCAN left them after a search in PBEsol, and corrected for its size", "program": "VASP 6.6.1, with our DFT code for the band gap and the permittivities, and pydefect 0.10.1 for the correction", "known_error": "This sort of defect wasn't checked systematically, but donors' levels deeper than 0.1 eV were 0.3 eV from measured ones on average, and anion vacancies' 0.5 eV."}, "notes": ["Charges from +3 to −3 were calculated, in a supercell of 96 atoms whose images lie 9.9 Å apart. There, at one mean-value k-point, away from Γ, VASP relaxed 19 defect structures with PBEsol, and then, with r²SCAN, the best at each charge that the defect held. A relaxation stops, often at its first step in the second functional, once it is predicted to gain under 4 meV more in the first or 8 meV in the second, and that gain is counted. One that runs out of steps may have up to 50 meV left. The size correction (after Kumagai and Oba) uses a static permittivity of 6.7 to 10.2 by axis.", "VASP then ran HSE06 on six of the defect's structures and on the perfect cell, with the atoms held. Those are the states that were stable in r²SCAN or might become so, and the hybrid hasn't tested any other charge. The valence-band top is the perfect cell's highest level, moved by r²SCAN's step from its k-point to the true top, and the gap of 3.5 eV is HSE06's by our DFT code.", "Each charge's spin was chosen at a k-point that splits degenerate levels, and in PBEsol unless another came close there, so a higher one may be the true one. Only its likeliest places were calculated, so a lower one may have been missed. Only the nearest neighbours are listed, so longer bonds may be left out.", "The remaining notes are on the crystal's structure and ground state.", "r²SCAN puts Cu's and Ag's filled d levels too high, so such a compound's gap is typically 0.8 to 1.5 eV too narrow, and can close."], "caution": "Some of these results are doubtful; see the notes after them.", "structure": {"cell": {"a": 2.845, "c": 11.295}, "sites": [["Cu", "2c", "1/3", "2/3", 0.25], ["Al", "2a", 0, 0, 0], ["O", "4f", "1/3", "2/3", 0.0853]], "relaxed_in": "r²SCAN", "starting_structure": "a measured one from the Crystallography Open Database"}, "values": {"host_band_gap_eV": 3.49, "stable_charges": [3, 1, 0, -1], "further_charges_may_be_stable": true, "transition_levels": [{"charges": "+3/+1", "above_valence_band_eV": 1.2, "below_conduction_band_eV": 2.29}, {"charges": "+1/0", "above_valence_band_eV": 2.65, "below_conduction_band_eV": 0.84}, {"charges": "0/-1", "above_valence_band_eV": 3.08, "below_conduction_band_eV": 0.41}]}, "ground_state": {"method": "r²SCAN", "program": "our DFT code", "energy_above_hull_meV_per_atom": 0, "magnetic_order": "none"}, "notes_on_the_results": {"notes": ["As the Fermi level rises through the gap, the defect's charge goes from +3 to +1, then 0, then −1. (+3/+1) lies 1.20 eV above the valence-band top and 2.29 eV below the conduction-band bottom. It takes more than one electron at once, but there the charge +2 lies 0.04 eV higher, so near that a negative U isn't shown. (+1/0) lies 2.65 eV above the valence-band top and 0.84 eV below the conduction-band bottom. (0/−1) lies 3.08 eV above the valence-band top and 0.41 eV below the conduction-band bottom.", "Counting from the valence-band top, the study from r²SCAN's energies, in the same gap, has (+3/+2) at 1.29 eV; (+2/+1) at 1.74 eV; (+1/0) at 2.65 eV; (0/−1) at 3.09 eV.", "At a charge of +3, it has 3 O at 1.76 Å, and one Al atom has moved 1.5 Å away from it. At a charge of +1, it has 3 O at 1.83 to 2.01 Å. At a charge of 0, with one unpaired electron and 49% of the atoms' spin on three Cu, it has 2 O at 1.86 Å, and 2 Cu atoms have moved 0.7 Å away from it. At a charge of −1, it has 2 O at 1.88 Å, and 2 Cu atoms have moved 0.7 Å away from it.", "HSE06 often makes so wide a gap too narrow, by a few tenths of an eV or, in the widest, by over 2 eV, so levels may lie further from one edge or both than is given, and one just inside the true gap may be missed."]}, "run_times": {"this_property": ["Our DFT code, r²SCAN single point (8 atoms, 128 k-points): 3 s on 4 vCPUs (AMD EPYC 9R45).", "Our DFT code, HSE06 single point with band energies (8 atoms, 128 k-points, bands at 4 k-points): 19 s on 16 vCPUs (Intel Xeon).", "Our DFT code, r²SCAN single point with band energies (8 atoms, 300 k-points, bands at 4 k-points): 5 s on 4 vCPUs (Intel Xeon 6975P-C).", "Our DFT code, r²SCAN DFPT Γ-point phonons, permittivity and Born charges with their ground state (8 atoms, 300 k-points, further k-points of its own for the field's response): 28 s on 4 vCPUs (AMD EPYC 9R45).", "pydefect, finite-size charge corrections, 28 runs: 2 to 3 s each on 4 vCPUs, summing to 66 s.", "Its runs, timed or not, include those on the perfect crystal, and the semilocal search for the defect's structures."]}}